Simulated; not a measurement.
{"formula": "C21H14BrClN2", "space_group": "P-1", "property": "Bader charges", "method": {"name": "r²SCAN+rVV10, with Bader's analysis of the density", "program": "our DFT code", "known_error": "In our tests on over 100 crystals, our DFT code's and VASP's mean charges of an element differed by 0.01 e in the median, and by about 0.3 e at most, in perchlorates, where our DFT code's match a calculation with all the electrons."}, "notes": ["Sites are numbered by element in the order of the structure's list, and are given only where an element's atoms differ by 0.05 e or more.", "A Bader charge is not an oxidation state: in a salt it's usually smaller, and in an alloy it also counts how the atoms share the space.", "Our own script averages the atoms' charges, and gives any maximum of the density on a bond between two like atoms of a non-metal or metalloid to those atoms.", "The remaining notes are on the crystal's structure and ground state.", "In a crystal of molecules, the gap in r²SCAN+rVV10 was typically 35 to 45% narrower than by G₀W₀ in our tests."], "structure": {"cell": {"a": 5.809, "b": 8.802, "c": 16.182, "alpha": 85.43, "beta": 85.9, "gamma": 87.03}, "sites": [["C", "2i", 0.0049, 0.2645, 0.3325], ["C", "2i", 0.026, 0.6347, 0.2248], ["C", "2i", 0.0442, 0.0752, 0.851], ["C", "2i", 0.0648, 0.6368, 0.7327], ["C", "2i", 0.1664, 0.8447, 0.1353], ["C", "2i", 0.1757, 0.3395, 0.3689], ["C", "2i", 0.1865, 0.2877, 0.762], ["C", "2i", 0.19, 0.6022, 0.8778], ["C", "2i", 0.2029, 0.6991, 0.1734], ["C", "2i", 0.2205, 0.142, 0.8], ["C", "2i", 0.2253, 0.6608, 0.7952], ["C", "2i", 0.2276, 0.1691, 0.4968], ["C", "2i", 0.3092, 0.2844, 0.4392], ["C", "2i", 0.3352, 0.6365, 0.9375], ["C", "2i", 0.3536, 0.1161, 0.5635], ["C", "2i", 0.352, 0.7053, 0.4825], ["C", "2i", 0.413, 0.7529, 0.7735], ["C", "2i", 0.4392, 0.2132, 0.1676], ["C", "2i", 0.4362, 0.8213, 0.4272], ["C", "2i", 0.4813, 0.2709, 0.0858], ["C", "2i", 0.4795, 0.6538, 0.5493], ["H", "2i", 0.0509, 0.8496, 0.6519], ["H", "2i", 0.0446, 0.5322, 0.8965], ["H", "2i", 0.0719, 0.9614, 0.8807], ["H", "2i", 0.0626, 0.1214, 0.4896], ["H", "2i", 0.1906, 0.6555, 0.4728], ["H", "2i", 0.3028, 0.8957, 0.0947], ["H", "2i", 0.3031, 0.5937, 1.0017], ["H", "2i", 0.322, 0.3402, 0.7215], ["H", "2i", 0.2911, 0.0265, 0.6079], ["H", "2i", 0.2942, 0.1422, 0.1853], ["H", "2i", 0.3671, 0.636, 0.1644], ["H", "2i", 0.3851, 0.0808, 0.7896], ["H", "2i", 0.4154, 0.564, 0.5932], ["H", "2i", 0.4448, 0.7981, 0.7097], ["N", "2i", 0.0638, 0.4891, 0.2677], ["N", "2i", 0.2101, 0.4768, 0.3294], ["Br", "2i", 0.2896, 0.2184, 0.0029], ["Cl", "2i", 0.2735, 0.8916, 0.3454]], "relaxed_in": "r²SCAN+rVV10", "starting_structure": "a measured one from the Crystallography Open Database"}, "values": {"mean_charges_e": {"C": 0.05, "H": 0.07, "N": -0.8, "Br": -0.08, "Cl": -0.26}, "charges_of_unlike_sites_e": {"C1": -0.03, "C2": 0.35, "C3": -0.05, "C4": 0.4, "C5": -0.04, "C6": 0.52, "C7": -0.02, "C8": -0.02, "C9": -0.02, "C10": -0.03, "C11": 0.01, "C12": -0.02, "C13": 0.0, "C14": 0.01, "C15": 0.02, "C16": 0.01, "C17": -0.02, "C18": 0.01, "C19": 0.03, "C20": -0.13, "C21": -0.02, "N1": -0.9, "N2": -0.69}, "mean_basin_volumes_Å3": {"C": 10.6, "H": 6.6, "N": 12.9, "Br": 35.4, "Cl": 28.9}}, "ground_state": {"method": "r²SCAN+rVV10", "program": "our DFT code", "energy_above_hull_meV_per_atom": 283, "magnetic_order": "none"}, "notes_on_the_results": {"notes": ["The remaining notes are on the crystal's structure and ground state.", "Its volume ends 7% smaller than in the measured structure from which it began. The calculation leaves out thermal and zero-point expansion."]}, "run_times": {"this_property": ["Our DFT code, r²SCAN+rVV10 single point with Bader charges (78 atoms, 56 k-points): 73 s on 16 vCPUs (Intel Xeon)."]}}